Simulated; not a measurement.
{"formula": "La6SbP2Se3", "space_group": "C2/m", "property": "surface energy and work function", "of": {"face": "(1 1 -2)", "termination": "La6SbP2Se3, with La6SbP2Se3 at 3.08 Å beneath it as cut"}, "method": {"name": "r²SCAN+rVV10 on a slab", "program": "dft", "known_error": "In our r²SCAN tests, work functions were 0.2 eV too low on average and up to 0.7 (37 faces of 16 crystals), and five elements' mean surface energies within 21% of measurement; compounds' are untested."}, "notes": ["The surface stress is rough: in our test on one face of a metal, it went from 0.8 to 1.9 N/m with the mesh and the thickness.", "The cut breaks 5.3 La–Se (3.02 to 3.16 Å), 3.5 La–P (2.99 to 3.00 Å) and 1.8 La–Sb (3.13 Å) bonds per nm², for the two new faces together.", "The slab is bare and stoichiometric. A learned potential (PET-OMat) chose its cut and starting positions, from which r²SCAN+rVV10 relaxed it. A reconstruction may have been missed, and no other thickness was tried.", "The values leave out spin–orbit coupling."], "values": {"surface_energy_J_per_m2": 0.73, "work_function_eV": 2.75, "tensile_surface_stress_averaged_over_directions_N_per_m": 1.0, "outer_atoms_move_out_from_slab_middle_A": {"La": {"least": -0.23, "greatest": -0.03}, "P": -0.08, "Se": {"least": 0.0, "greatest": 0.14}, "Sb": 0.34}}, "structure": {"cell": {"a": 18.956, "b": 4.334, "c": 8.731, "beta": 103.24}, "sites": [["La", "4i", 0.1709, 0, 0.1004], ["La", "4i", 0.1711, 0, 0.5747], ["La", "4i", 0.4941, 0, 0.7384], ["Sb", "2a", 0, 0, 0], ["P", "4i", 0.332, 0, 0.6646], ["Se", "2c", 0, 0, 0.5], ["Se", "4i", 0.3359, 0, 0.1667]], "relaxed_in": "r²SCAN+rVV10", "starting_structure": "a calculated one from the Alexandria database", "slab": {"atoms": 48, "thickness_A": 12.3, "surface_cell": {"a": 9.72, "b": 12.3, "gamma": 71.6}}}, "ground_state": {"method": "r²SCAN+rVV10", "program": "dft", "energy_above_hull_meV_per_atom": 23, "magnetic_order": "none"}, "run_times": {"this_property": ["The learned potential PET-OMat, first guess at the structure, which DFT may not use (12 atoms): 10 s on 4 vCPUs (Intel Xeon).", "The learned potential PET-OMat, screening and relaxations of candidate slabs, 3 runs (at most 112 atoms): from 33 s (1 face) to 3.9 min (17 faces) on 16 vCPUs, summing to 5.0 min.", "r²SCAN+rVV10 relaxation in a fixed cell, 4 runs (cell with vacuum): from 42 s (24 atoms, 45 k-points, 4 steps) to 2.1 min (24 atoms, 36 k-points, 6 steps) on 16 vCPUs, summing to 5.8 min.", "r²SCAN+rVV10 single point, 8 runs: from 39 s (12 atoms, 728 k-points) to 2.7 min (48 atoms, 42 k-points, cell with vacuum) on 16 vCPUs (AMD EPYC), summing to 11 min.", "Together these used 5.7 vCPU-hours.", "These runs were for 4 cuts of its faces together."]}}